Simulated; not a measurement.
{"formula": "CaAl2", "space_group": "Fd-3m", "property": "the elastic constants, and the bulk, shear and Young's moduli, in HSE06+D3", "method": {"name": "small strains in HSE06, starting from the crystal as relaxed in HSE06+D3", "program": "dft", "run_in": "HSE06+D3", "as_run": ["The DFT code strained the relaxed crystal in HSE06+D3. Its stresses are corrected for a coarse k-mesh by runs of r²SCAN+rVV10. r²SCAN has next to no gap there, so that correction is rough."], "in_general": "The crystal is relaxed in HSE06, with D3 dispersion if its ground state is in HSE06+D3 or has layers, chains or molecules, and strained slightly along each independent direction, in its magnetic order. Each cell's atoms are relaxed on a coarse k-mesh, and r²SCAN's change of stress on a fine one corrects for that, except in magnetic, correlated or nearly gapless insulators. The moduli are Hill's means at 0 K. The DFT code relaxes the crystal and each strained cell's atoms, and gives the stresses. Our own scripts combine them and fit the constants."}, "caution": "Some of these results are doubtful; see the notes after them.", "structure": {"origin_choice": 2, "cell": {"a": 7.866}, "sites": [["Ca", "8a", 0.125, 0.125, 0.125], ["Al", "16d", 0.5, 0.5, 0.5]], "relaxed_in": "HSE06+D3", "starting_structure": "a measured one from the Crystallography Open Database"}, "values": {"bulk_modulus_in_HSE06+D3_in_GPa": 65, "shear_modulus_in_HSE06+D3_in_GPa": 51, "Young's_modulus_in_HSE06+D3_in_GPa": 122}, "notes_on_the_results": {"notes": ["The DFT code strained the relaxed crystal in HSE06+D3. Its stresses are corrected for a coarse k-mesh by runs of r²SCAN+rVV10. r²SCAN has next to no gap there, so that correction is rough.", "Elastic constants in GPa (atoms relaxed under strains of about 2%): C₁₁ = 135, C₁₂ = 30.2, C₄₄ = 50.2.", "A polycrystal, by Hill's mean: bulk modulus 65.2 GPa, shear modulus 51.1 GPa, Young's modulus 122 GPa, Poisson's ratio 0.19.", "With 216 k-points on the coarse mesh in place of 125, the bulk and shear moduli are 64.9 and 48.4 GPa, and single strains' stiffnesses move by up to 8%.", "Held at the hybrid's lattice and not its own, and with its atoms relaxed, r²SCAN+rVV10 gives a bulk modulus of 71.7 GPa and a shear modulus of 51.5 GPa."], "on_the_method": {"caveats": ["With 216 k-points on the coarse mesh in place of 125, the bulk and shear moduli are 64.9 and 48.4 GPa, and single strains' stiffnesses move by up to 8%."]}}, "run_times": {"this_calculation": ["r²SCAN+rVV10 relaxation in a fixed cell for the elastic constants, 3 runs (6 atoms, 12×12×12 k-mesh): from 5 s (1 step) to 23 s (3 steps) on 16 vCPUs, summing to 39 s.", "HSE06+D3 relaxation in a fixed cell for the elastic constants, 2 runs (6 atoms, 5×5×5 k-mesh): 44 s (4 steps) and 75 s (3 steps) on 16 vCPUs.", "r²SCAN+rVV10 single point for the elastic constants, 4 runs (6 atoms): from 5 s (5×5×5 k-mesh) to 6 s (6×6×6 k-mesh) on 4 vCPUs, summing to 23 s.", "r²SCAN+rVV10 single point for the elastic constants, 2 runs (6 atoms, 12×12×12 k-mesh): 4 to 7 s each on 16 vCPUs.", "HSE06+D3 single point for the elastic constants, 2 runs (6 atoms, 6×6×6 k-mesh): 28 to 66 s each on 16 vCPUs (Intel Xeon).", "Together these used 72 vCPU-minutes."]}}